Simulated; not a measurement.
{"formula": "ZrNF", "space_group": "P2_1/c", "property": "electronic permittivity and Born charges", "method": {"name": "HSE06 perturbation theory, with the ions held, on the structure from r²SCAN", "program": "dft", "known_error": "In our tests of HSE06 on 19 crystals without moments, the electronic permittivity was typically 2% from the measured one, and at worst 35% too low."}, "notes": ["The indices and the reflectance, at normal incidence, hold well below the gap and above the vibrations, and the polarisability is by Clausius and Mossotti's relation. A single permittivity is a mean over directions, and the single index and the reflectance follow from the mean electronic permittivity. The principal indices are listed lowest first, and the birefringence is their spread.", "Tensors have x along a and y in the plane of a and b, and a Born tensor is that of the atom at its site's listed position, with a row for each direction of the field.", "The structure's stability wasn't tested in HSE06.", "The remaining notes are on the crystal's structure and ground state.", "The gap in r²SCAN is typically 20 to 30% too narrow, by our tests."], "structure": {"cell": {"a": 5.376, "b": 5.323, "c": 5.395, "beta": 99.98}, "sites": [["Zr", "4e", 0.1796, 0.0214, 0.2848], ["N", "4e", 0.0374, 0.7473, 0.5092], ["F", "4e", 0.4508, 0.1708, 0.6591]], "relaxed_in": "r²SCAN", "starting_structure": "a calculated one from the Materials Project"}, "values": {"electronic_permittivity": 5.15, "refractive_index": 2.27, "principal_refractive_indices": [1.857, 2.434, 2.463], "birefringence": 0.606, "reflectance_below_the_gap": 0.151, "electronic_polarisability_Å3_per_formula_unit": 5.26, "electronic_permittivity_tensor": [[3.52, 0, -0.42], [0, 6.06, 0], [-0.42, 0, 5.85]], "born_charges_e": [{"site": "Zr", "mean": 4.95, "tensor": [[3.56, 0.09, -0.29], [-0.24, 5.81, -0.05], [-0.31, -0.12, 5.46]]}, {"site": "N", "mean": -3.47, "tensor": [[-1.52, -0.08, 0.55], [0.08, -4.55, 0.11], [0.54, 0.59, -4.35]]}, {"site": "F", "mean": -1.47, "tensor": [[-2.04, 0.56, -0.26], [0.56, -1.27, -0.27], [-0.23, -0.28, -1.11]]}]}, "ground_state": {"method": "r²SCAN", "program": "dft", "energy_above_hull_meV_per_atom": 0, "magnetic_order": "none"}, "run_times": {"this_property": ["HSE06 single point (12 atoms, 3×3×3 k-mesh): 9 s on 16 vCPUs (AMD EPYC).", "HSE06 DFPT permittivity and Born charges with their ground state (12 atoms, 3×3×3 k-mesh, further k-points of its own for the field's response): 44 s on 16 vCPUs (AMD EPYC).", "Together these used 14 vCPU-minutes."]}}